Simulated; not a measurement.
{"material": "amorphous SiO₂/largely crystalline HfO₂ with an oxide layer of 75% Nb and 25% Ca", "family": "dipole layers between amorphous silica and largely crystalline hafnia", "design": {"dopant": "Ca", "codopant": "Nb", "share": 75}, "added_cations_1e14_per_cm2": {"Ca": 1.81, "Nb": 5.44}, "method": "Learned potentials made this structure. NEP89 quenched the two films, and PET-MAD relaxed them, and then, with every mass set to 25 u, melted the middle of the stack at 5000 K, held it at 3200 K for 4.5 ps, cooled it to 1400 K in 9 ps and then to 100 K, and relaxed it. r²SCAN at 500 eV (PAW, Γ point, dipole correction) then relaxed it for up to 12 steps, towards 0.12 eV/Å. Atoms tagged 0 stayed where the potentials put them, and those tagged 2 moved as one body. The undoped stacks' and crystalline oxides' values were calculated beforehand in the DFT code, with the same PAW files. A threshold shift is the vacuum step of a blank, which is the same stack with a layer of HfO₂, less this stack's.", "check_against_measurements": "This method missed its check: for six elements, differences between mean shifts were 0.32 V off, where 0.25 was allowed and predicting no change gives 0.44. That supports a large change's direction, and not its size. The other quantities are unchecked. No measured shift was compared for Ca. No measured shift was compared for Nb.", "limits": "There is no silicon channel, gate metal or fixed charge, and the layer was put at the interface by hand. The potentials have no explicit long-range electrostatics. PET-MAD's energies favour large dipoles more than r²SCAN's do, so it probably exaggerates differences between layers. The slab's free faces can set its gap. The melt's height is fixed by an assumed volume for each oxide, which the added thickness mostly repeats.", "note": "This is one small glass. Its step scatters from glass to glass by 0.6 to 1.2 V, depending on the layer, so only the mean of many is a prediction. A state's shares are as the DFT code divides it among the atoms, and another division would give other shares.", "zero_of_the_shifts": "The blank only adds HfO₂ to HfO₂, which should shift nothing, yet its vacuum step lies 0.26 ± 0.05 V from that of the stack with no layer, for an unknown cause. So the zero of these shifts is unsure by about that much, and those from the blank were mostly more negative than the measured ones.", "threshold_shift_of_all_cells_V": {"mean": -0.289, "standard_error": 0.073, "cells": 126, "mean_from_the_stack_with_no_layer": -0.029}, "r2SCAN": {"vacuum_step_hafnia_less_silica_eV": -0.614, "slab_gap_eV": 3.051, "highest_filled_state_shares": {"Si": 0.0, "O": 0.95, "Hf": 0.04, "Ca": 0.0, "Nb": 0.0}, "lowest_empty_state_shares": {"Si": 0.02, "O": 0.32, "Hf": 0.01, "Ca": 0.0, "Nb": 0.65}, "threshold_shift_V": -0.926, "largest_force_left_eV_per_angstrom": 0.111, "dopants": {"Ca": {"effective_coordination_number": 5.31, "oxygen_bond_angstrom": 2.342, "share_of_its_oxygens_on_Si": 0.67, "share_of_its_oxygens_on_Hf": 0.33}, "Nb": {"effective_coordination_number": 4.43, "oxygen_bond_angstrom": 1.905, "share_of_its_oxygens_on_Si": 0.41, "share_of_its_oxygens_on_Hf": 0.44}}, "Si_O_Si_bridges": 38, "oxygens_on_one_Si": 19, "O_O_bonds": 0}, "structure_from_the_learned_potentials": {"cell_angstrom": [10.5, 10.5, 30.0], "elements": "Si O Si O O O O Si Si Si O Si Si O O O O O Si O O O Si Si O O Si O O Si Si O Si O O O O O Si O O Si O O O O O Si Si O O O O Si Si O O O O O O Si Si O O O O Si O Si O O O Hf Hf O Hf Hf O Hf Hf O O O O O O O O O Hf Hf Hf O O O O O O O Hf Hf Hf Hf O O O O Hf O O O Hf O O Hf O O O O O Hf O O O O O Hf O O O O Hf O Hf Hf Hf Hf O O O O O Hf Ca Nb O Nb Nb O O O O O O O Ca Nb Nb O Nb O O O O O O O O", "tags": "1111100100001101100111010101011000010011100001010010110000011100101110112221112112112111112221111212111212121111121222121121221211121111121112211111111111111111111111111", "positions_angstrom": [[7.59, 6.859, 10.001], [6.386, 5.668, 16.236], [1.475, 4.397, 10.773], [0.417, 10.197, 12.597], [7.102, 0.246, 9.935], [4.228, 0.771, 6.186], [3.615, 0.023, 8.541], [0.095, 7.079, 10.208], [8.544, 1.323, 6.302], [1.654, 8.799, 6.806], [7.317, 7.693, 6.283], [6.32, 3.353, 6.338], [10.106, 5.037, 15.989], [7.576, 3.095, 9.986], [10.498, 6.438, 8.727], [7.323, 5.714, 11.101], [9.045, 7.397, 10.429], [3.289, 8.769, 6.637], [4.272, 9.977, 7.156], [6.662, 8.143, 10.379], [9.848, 9.894, 15.085], [8.639, 6.514, 13.525], [1.027, 1.058, 6.017], [6.169, 3.334, 9.379], [3.034, 5.487, 8.203], [5.226, 3.002, 10.894], [7.544, 6.204, 6.926], [0.81, 8.434, 10.715], [8.376, 9.32, 8.166], [3.899, 3.858, 14.776], [4.427, 4.09, 11.827], [3.107, 3.1, 7.312], [0.102, 6.146, 7.148], [7.594, 2.522, 5.754], [7.888, 10.376, 5.886], [1.981, 9.942, 14.769], [9.104, 5.886, 6.619], [1.35, 9.315, 8.348], [0.502, 10.015, 11.006], [9.655, 0.016, 10.217], [0.835, 5.869, 11.02], [2.081, 4.222, 7.847], [1.308, 1.248, 7.623], [0.946, 4.78, 6.84], [2.177, 1.953, 5.239], [9.148, 2.837, 12.517], [8.712, 1.345, 7.946], [6.493, 9.647, 11.002], [7.343, 9.203, 6.886], [6.665, 4.953, 6.346], [4.969, 5.588, 12.114], [1.139, 9.95, 5.759], [4.884, 9.508, 11.336], [4.013, 5.567, 9.455], [8.544, 0.18, 9.07], [5.803, 9.532, 7.278], [6.145, 2.661, 7.817], [0.892, 7.412, 6.498], [7.179, 6.339, 8.505], [6.911, 4.135, 13.583], [1.324, 3.806, 9.266], [0.537, 10.484, 14.227], [2.012, 0.276, 8.734], [4.918, 3.121, 5.501], [3.193, 4.617, 10.716], [10.025, 1.533, 5.657], [1.654, 0.464, 10.3], [1.446, 7.478, 17.267], [5.334, 4.743, 9.141], [3.613, 2.255, 6.012], [4.088, 7.037, 10.036], [8.805, 5.892, 16.428], [2.024, 9.649, 22.912], [9.03, 7.978, 24.042], [0.291, 5.541, 22.434], [3.82, 3.662, 21.263], [8.996, 2.595, 21.893], [9.111, 9.285, 16.936], [9.04, 4.552, 22.939], [4.639, 6.597, 16.454], [5.647, 7.752, 20.246], [7.281, 6.733, 24.17], [7.298, 6.342, 20.478], [7.351, 1.286, 21.745], [5.529, 1.586, 23.616], [0.49, 8.738, 17.269], [7.207, 8.935, 20.486], [4.958, 8.418, 15.423], [3.866, 10.476, 17.452], [3.871, 1.129, 21.622], [3.772, 0.25, 23.449], [7.273, 0.25, 23.461], [5.528, 7.986, 24.036], [1.847, 4.191, 19.111], [3.939, 6.162, 20.46], [3.688, 2.562, 18.334], [9.128, 10.437, 18.483], [3.783, 9.172, 24.752], [5.249, 3.25, 15.421], [9.031, 1.582, 23.632], [0.282, 0.497, 19.493], [1.947, 2.975, 17.352], [3.974, 4.503, 19.168], [3.791, 5.544, 22.432], [5.718, 7.168, 18.232], [2.03, 1.586, 23.614], [0.792, 6.309, 16.365], [2.019, 7.079, 22.235], [7.229, 2.926, 19.05], [2.052, 9.99, 19.354], [0.125, 8.909, 20.439], [2.802, 7.837, 16.37], [2.088, 2.652, 21.861], [5.541, 4.558, 22.929], [0.93, 1.403, 17.758], [0.27, 0.248, 23.459], [5.521, 7.078, 22.23], [3.781, 6.731, 24.173], [3.039, 7.756, 12.745], [0.276, 9.168, 24.761], [5.642, 1.9, 19.844], [3.667, 0.803, 19.453], [7.27, 9.171, 24.761], [1.975, 1.773, 20.105], [2.04, 4.556, 22.931], [0.281, 6.727, 24.179], [7.286, 3.691, 21.226], [7.296, 5.542, 22.432], [0.317, 3.641, 21.397], [0.141, 4.063, 17.221], [5.989, 4.512, 18.751], [5.53, 9.651, 22.9], [6.394, 9.691, 14.355], [1.902, 7.131, 18.768], [10.374, 4.283, 19.369], [8.855, 7.885, 20.318], [5.607, 2.555, 21.835], [2.027, 7.981, 24.041], [3.848, 5.504, 14.81], [10.336, 5.981, 20.428], [0.068, 1.054, 21.605], [9.034, 7.075, 22.234], [9.024, 9.645, 22.915], [2.132, 8.241, 20.339], [1.858, 6.646, 14.344], [7.419, 6.012, 17.82], [6.038, 7.678, 13.166], [7.148, 2.936, 15.297], [3.602, 9.767, 15.802], [7.389, 9.309, 15.924], [2.608, 3.2, 15.476], [9.082, 3.608, 15.177], [8.486, 7.629, 18.275], [0.388, 4.949, 14.481], [1.193, 3.547, 12.075], [7.136, 10.098, 12.41], [7.218, 2.045, 11.952], [4.537, 7.658, 11.853], [7.113, 5.909, 12.998], [4.72, 0.257, 14.682], [10.44, 3.206, 13.628], [7.172, 1.351, 14.42], [8.459, 4.655, 18.673], [4.079, 9.026, 20.281], [3.878, 3.426, 13.161], [3.559, 5.296, 17.452], [9.245, 2.483, 19.745], [0.586, 1.614, 14.335], [7.321, 2.495, 17.111]]}, "structure_after_r2SCAN": {"cell_angstrom": [10.5, 10.5, 30.0], "elements": "Si O Si O O O O Si Si Si O Si Si O O O O O Si O O O Si Si O O Si O O Si Si O Si O O O O O Si O O Si O O O O O Si Si O O O O Si Si O O O O O O Si Si O O O O Si O Si O O O Hf Hf O Hf Hf O Hf Hf O O O O O O O O O Hf Hf Hf O O O O O O O Hf Hf Hf Hf O O O O Hf O O O Hf O O Hf O O O O O Hf O O O O O Hf O O O O Hf O Hf Hf Hf Hf O O O O O Hf Ca Nb O Nb Nb O O O O O O O Ca Nb Nb O Nb O O O O O O O O", "tags": "1111100100001101100111010101011000010011100001010010110000011100101110112221112112112111112221111212111212121111121222121121221211121111121112211111111111111111111111111", "positions_angstrom": [[7.626, 6.843, 9.994], [6.516, 5.585, 15.952], [1.515, 4.374, 10.749], [0.431, 10.17, 12.549], [7.094, 0.259, 9.903], [4.228, 0.771, 6.186], [3.615, 0.023, 8.541], [0.122, 7.062, 10.211], [8.544, 1.323, 6.302], [1.654, 8.799, 6.806], [7.317, 7.693, 6.283], [6.32, 3.353, 6.338], [10.227, 4.941, 15.835], [7.626, 3.161, 9.937], [10.498, 6.438, 8.727], [7.349, 5.697, 11.074], [9.073, 7.386, 10.446], [3.289, 8.769, 6.637], [4.272, 9.977, 7.156], [6.685, 8.13, 10.297], [9.877, 9.817, 14.985], [8.708, 6.342, 13.447], [1.027, 1.058, 6.017], [6.199, 3.346, 9.354], [3.034, 5.487, 8.203], [5.243, 2.93, 10.757], [7.544, 6.204, 6.926], [0.844, 8.422, 10.684], [8.376, 9.32, 8.166], [3.986, 3.742, 14.63], [4.488, 4.019, 11.728], [3.107, 3.1, 7.312], [0.102, 6.146, 7.148], [7.594, 2.522, 5.754], [7.888, 10.376, 5.886], [2.022, 9.804, 14.65], [9.104, 5.886, 6.619], [1.35, 9.315, 8.348], [0.514, 9.999, 10.973], [9.661, -0.012, 10.194], [0.897, 5.857, 11.002], [2.081, 4.222, 7.847], [1.308, 1.248, 7.623], [0.946, 4.78, 6.84], [2.177, 1.953, 5.239], [9.317, 2.528, 12.355], [8.712, 1.345, 7.946], [6.544, 9.612, 10.958], [7.343, 9.203, 6.886], [6.665, 4.953, 6.346], [5.028, 5.509, 12.013], [1.139, 9.95, 5.759], [4.95, 9.48, 11.345], [4.039, 5.561, 9.431], [8.544, 0.18, 9.07], [5.803, 9.532, 7.278], [6.145, 2.661, 7.817], [0.892, 7.412, 6.498], [7.179, 6.339, 8.505], [6.969, 3.94, 13.379], [1.327, 3.786, 9.248], [0.59, 10.404, 14.167], [2.012, 0.276, 8.734], [4.918, 3.121, 5.501], [3.231, 4.586, 10.659], [10.025, 1.533, 5.657], [1.656, 0.471, 10.291], [1.558, 7.339, 17.119], [5.359, 4.752, 9.103], [3.613, 2.255, 6.012], [4.116, 7.039, 9.983], [8.928, 5.794, 16.24], [2.119, 9.48, 22.671], [9.125, 7.809, 23.801], [0.386, 5.372, 22.193], [3.901, 3.493, 21.03], [9.092, 2.44, 21.668], [9.167, 9.13, 16.788], [9.135, 4.383, 22.698], [4.755, 6.495, 16.259], [5.713, 7.586, 20.019], [7.376, 6.564, 23.929], [7.395, 6.186, 20.234], [7.44, 1.138, 21.509], [5.623, 1.417, 23.375], [0.542, 8.554, 17.109], [7.266, 8.783, 20.285], [5.01, 8.312, 15.23], [3.972, 10.298, 17.303], [3.936, 0.976, 21.386], [3.866, 0.081, 23.208], [7.367, 0.081, 23.22], [5.623, 7.817, 23.795], [1.939, 4.074, 18.814], [4.114, 5.943, 20.222], [3.76, 2.403, 18.048], [9.168, 10.279, 18.328], [3.878, 9.003, 24.511], [5.324, 3.136, 15.3], [9.126, 1.413, 23.391], [0.357, 0.358, 19.272], [1.981, 2.777, 17.135], [4.089, 4.312, 18.918], [3.886, 5.376, 22.191], [5.841, 7.043, 17.992], [2.125, 1.417, 23.373], [0.935, 6.125, 16.252], [2.114, 6.91, 21.994], [7.346, 2.786, 18.843], [2.141, 9.881, 19.19], [0.191, 8.797, 20.246], [2.886, 7.703, 16.193], [2.17, 2.485, 21.629], [5.636, 4.39, 22.688], [0.995, 1.178, 17.501], [0.365, 0.079, 23.218], [5.616, 6.909, 21.989], [3.875, 6.562, 23.932], [3.128, 7.694, 12.697], [0.371, 8.999, 24.52], [5.708, 1.814, 19.611], [3.742, 0.699, 19.223], [7.365, 9.002, 24.52], [2.046, 1.701, 19.823], [2.135, 4.387, 22.69], [0.376, 6.558, 23.938], [7.382, 3.538, 20.987], [7.391, 5.373, 22.191], [0.408, 3.497, 21.158], [0.185, 3.861, 16.993], [6.114, 4.368, 18.457], [5.624, 9.482, 22.659], [6.462, 9.568, 14.231], [2.036, 7.023, 18.616], [10.482, 4.146, 19.156], [8.921, 7.766, 20.115], [5.692, 2.41, 21.614], [2.122, 7.812, 23.8], [3.964, 5.383, 14.63], [10.455, 5.839, 20.196], [0.2, 0.927, 21.386], [9.128, 6.906, 21.993], [9.119, 9.476, 22.674], [2.196, 8.15, 20.175], [1.956, 6.491, 14.207], [7.514, 5.862, 17.605], [6.136, 7.585, 13.065], [7.208, 2.786, 15.14], [3.664, 9.649, 15.634], [7.447, 9.104, 15.777], [2.671, 3.116, 15.294], [9.109, 3.472, 14.97], [8.564, 7.468, 18.092], [0.435, 4.846, 14.319], [1.279, 3.508, 12.036], [7.273, 9.994, 12.328], [7.289, 2.002, 11.86], [4.612, 7.613, 11.789], [7.154, 5.789, 12.977], [4.775, 0.154, 14.536], [10.491, 3.054, 13.536], [7.222, 1.199, 14.287], [8.57, 4.505, 18.452], [4.153, 8.842, 20.118], [3.969, 3.286, 13.03], [3.701, 5.205, 17.26], [9.358, 2.321, 19.522], [0.689, 1.525, 14.336], [7.442, 2.299, 16.926]]}, "run_times": ["melt and quench of 2 cells with the learned potential PET-MAD, 64 runs (169 atoms): 3,051 to 6,367 s each on 4 vCPUs (AMD EPYC).", "r²SCAN relaxation, 128 runs (169 atoms): 98 to 828 s each on 16 vCPUs (AMD EPYC, Intel Xeon).", "HSE06 single point, 3 runs (169 atoms): 492 to 898 s each on 16 vCPUs (AMD EPYC, Intel Xeon)."]}